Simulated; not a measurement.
{"formula": "Ir2Cu3", "space_group": "R-3m", "property": "orbital make-up of the electronic states", "method": {"name": "r²SCAN, with Löwdin's projections of the states", "program": "our DFT code", "known_error": "In our tests on 61 crystals, our DFT code and VASP agreed within 0.05 eV on a centre and 1 point on a share nine times in ten, but another choice of orbitals often changes a share by 10 to 60% of itself, and typically moves a centre by 0.1 eV, or by 0.3 for an early metal's d and 0.7 for a metal's p."}, "notes": ["Our DFT code projects the states on free atoms' orbitals, made orthogonal by Löwdin's method, and our own script averages over energy, so counts and shares are approximate.", "A shell's centre is the mean energy of the middle 80% of its filled states, over all its element's atoms, and its marks are the means around their 10% and 90% points. Its count includes its share of the bonds, so a formally empty shell has one too.", "Energies are from the Fermi level, and states are counted down to −12 eV. A shell may have gaps between its marks, so its centre is a mean and needn't be a level. Weight in a distant band can pull a mark far out, and the centre too.", "Densities of states are of both spins, and are converged to about 5%, except beside narrow peaks and in dips. Those at the Fermi level are averaged over about 0.1 eV, so beside a steep edge they take in its tail.", "The rest of the states lies in shells that aren't named, such as most elements' outer s, or in no orbital, as between the atoms. Most metals' empty p shells aren't projected on, so their neighbours' counts and shares take in part of that weight.", "These states are calculated without spin–orbit coupling, which would split Ir 5d."], "values": {"filled_shells": {"Ir 5d": {"electrons_per_atom": 7.9, "centre_eV": -3.84, "lower_mark_eV": -6.9, "upper_mark_eV": -0.8}, "Cu 3d": {"electrons_per_atom": 9.8, "centre_eV": -2.82, "lower_mark_eV": -4.3, "upper_mark_eV": -1.6}}, "states_at_the_fermi_level_per_eV_per_atom": 0.6, "mean_states_per_eV_per_atom_in_ranges_from_the_fermi_level": {"−1.5 to 0 eV": 0.76, "−0.3 to 0 eV": 0.62, "0 to 0.3 eV": 0.66, "0 to 1.5 eV": 0.5}, "shares_at_the_fermi_level_percent": {"Ir 5d": 65, "Cu 3d": 15, "the rest": 19}, "states_at_the_fermi_level_per_eV_per_atom_of_its_element": {"Ir 5d": 0.98, "Cu 3d": 0.15}}, "structure": {"cell": {"a": 2.665, "c": 31.369}, "sites": [["Ir", "6c", 0, 0, 0.2018], ["Cu", "3a", 0, 0, 0], ["Cu", "6c", 0, 0, 0.3965]], "relaxed_in": "r²SCAN", "starting_structure": "a calculated one from the Alexandria database"}, "ground_state": {"method": "r²SCAN", "program": "our DFT code", "energy_above_hull_meV_per_atom": 66, "magnetic_order": "none"}, "notes_on_the_results": {"notes": ["Within 1.5 eV of the Fermi level the density of states, per eV and atom and averaged over about 0.1 eV, is highest (1.20) at the lower end of that range. Within 1.5 eV of the Fermi level it is lowest (0.33) at +1.45 eV."]}, "run_times": {"this_property": ["Our DFT code, r²SCAN single point with density of states (5 atoms, 15×15×15 k-mesh, 28×28×28 k-mesh for the density of states): 32 s on 16 vCPUs (AMD EPYC)."]}}